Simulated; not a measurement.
{"material": "amorphous Zr₆₇Ni₂₆Al₇", "family": "amorphous metals", "design": {"base": "Zr", "second": "Al", "second_percent": 7, "third": "Ni", "third_percent": 26, "fourth": null, "fourth_percent": 0}, "nominal_atomic_percent": {"Al": 7.0, "Ni": 26.0, "Zr": 67.0}, "method": "One cell of this glass, which learned potentials quenched from the melt and DFT then relaxed. One cell's values scatter about the glass's. So fast a quench leaves more disorder than a real glass has, and the composition may really crystallise or unmix. VASP then calculated the cells in r²SCAN at one k-point, without spin. A cell counts as relaxed if no force is over 0.15 eV/Å. For the moduli, our DFT code relaxed the atoms of this cell further, to a tolerance of 0.01 eV/Å, in r²SCAN at one k-point, at VASP's volume and with spin treated as in VASP. No atom moved by more than 0.12 Å. Our DFT code then relaxed the atoms again under each of six strains, at ±1%. A cell gives no moduli if an atom then moves by over 0.15 Å. One k-point is coarse for a metal, so a finer mesh could move the moduli either way. The moduli are Voigt's averages, an upper bound. Neighbours are counted within the mean of their solid-angle shells, and their means are over the atoms. The mean bond length averages each kind of bond's median. The formation energy is from the elements' crystals and molecules, whose runs had their own cutoff and k-meshes, with no correction.", "check_against_measurements": {"summary": "Against measurements on amorphous metals, this method's mean error, and its root-mean-square error in a change, were: density 3% high and 9% (31 cases); Young's modulus 9% low and 17% (58 cases, and 2 with no value). Over amorphous materials of all sorts, they were 1% high and 2% for 50 bond lengths, and 1% high and 13% for 53 coordination numbers. No formation energy or thermal conductivity was compared. Magnetisations were compared almost only for alloys rich in Fe, Co and Ni. The spins start parallel, so a dilute alloy can keep a moment here and really be no ferromagnet, as Co₄₅Y₅₅ did, with 0.12 T. Moduli for which DFT relaxed the atoms under strain, as here, weren't compared with measurements. In those that were, a learned potential proposed how the atoms shift, which relaxes them less fully, and so gives stiffer values. So this record's method is probably further below measured moduli, on average, than that comparison shows.", "properties": {"density": {"bar": "missed, with an error in a change of 9%, against a bar of 5.5% and 80% for predicting no change", "least_change_taken_as_resolved": "10%"}, "Young's modulus": {"bar": "unchecked", "least_change_taken_as_resolved": "22%"}}}, "atoms_in_the_cell": {"Al": 6, "Ni": 26, "Zr": 66}, "density_g_per_cm3": 6.776, "youngs_modulus_gpa": 68.09, "mean_coordination": 12.245, "mean_bond_length_angstrom": 3.011, "formation_energy_ev_per_atom": -0.178, "bulk_modulus_gpa": 108.464, "shear_modulus_gpa": 24.398, "failures": [], "structure_from_the_learned_potential": {"cubic_cell_side_angstrom": 12.368, "positions_angstrom": {"Al": [[11.341, 1.937, 10.318], [1.613, 7.381, 3.173], [11.462, 10.304, 12.334], [0.838, 5.027, 1.205], [8.797, 2.857, 1.818], [0.266, 12.324, 5.548]], "Ni": [[3.338, 6.097, 4.118], [9.11, 10.54, 11.517], [2.283, 3.256, 7.589], [6.458, 9.193, 2.879], [4.3, 10.033, 10.69], [7.568, 2.216, 3.857], [7.284, 9.008, 0.095], [3.831, 8.535, 3.181], [0.549, 3.159, 11.747], [5.089, 9.641, 5.132], [11.313, 11.884, 10.283], [2.44, 1.755, 5.705], [5.209, 1.66, 11.773], [10.12, 3.083, 12.134], [7.75, 1.954, 11.822], [2.923, 12.212, 9.987], [2.809, 8.14, 11.619], [6.197, 3.57, 5.28], [0.018, 7.982, 4.99], [6.673, 5.292, 9.755], [10.839, 5.695, 8.4], [8.166, 6.788, 6.222], [10.19, 3.623, 3.787], [11.454, 11.265, 7.861], [8.49, 0.452, 2.245], [8.275, 8.854, 7.766]], "Zr": [[7.651, 1.802, 6.751], [9.41, 7.442, 3.847], [9.979, 0.495, 0.199], [5.853, 7.775, 7.678], [0.438, 7.601, 0.006], [3.961, 4.53, 5.999], [0.246, 3.87, 8.689], [1.387, 10.184, 10.403], [3.82, 10.366, 8.182], [11.23, 5.174, 11.161], [8.651, 0.349, 9.777], [8.67, 6.774, 9.276], [2.235, 3.911, 3.571], [1.508, 10.053, 4.125], [5.748, 6.935, 4.443], [8.993, 11.246, 7.139], [10.725, 1.39, 7.513], [11.745, 11.763, 2.578], [10.555, 7.814, 6.807], [8.008, 4.687, 11.932], [8.855, 10.161, 2.138], [10.156, 5.527, 1.599], [6.872, 11.61, 0.181], [8.016, 4.847, 3.977], [2.888, 2.81, 1.002], [4.336, 1.624, 7.56], [5.006, 4.242, 11.967], [0.224, 7.244, 9.332], [3.202, 8.046, 5.858], [9.99, 1.172, 4.365], [5.313, 4.314, 2.799], [9.562, 7.874, 12.171], [6.161, 11.329, 7.058], [1.182, 0.567, 8.338], [5.451, 7.13, 10.954], [4.736, 1.684, 4.434], [3.247, 11.655, 5.686], [11.944, 5.455, 3.823], [2.883, 2.409, 10.336], [4.778, 9.182, 0.7], [11.897, 2.603, 1.956], [11.54, 8.584, 2.381], [2.208, 5.419, 11.112], [5.512, 0.02, 9.848], [0.758, 0.521, 12.096], [6.065, 1.584, 1.749], [0.219, 2.883, 5.49], [4.032, 5.014, 8.84], [10.097, 4.461, 6.329], [6.374, 2.82, 9.639], [7.098, 9.758, 9.888], [4.525, 11.157, 2.936], [3.002, 7.83, 8.989], [6.934, 4.871, 7.239], [9.24, 3.57, 9.247], [10.63, 10.303, 4.907], [3.577, 6.406, 1.402], [3.626, 12.091, 0.125], [7.219, 11.993, 4.338], [10.509, 9.518, 9.562], [2.006, 0.705, 3.086], [7.001, 6.86, 1.598], [1.832, 9.909, 1.291], [0.834, 9.637, 7.204], [1.019, 5.968, 6.441], [7.635, 9.209, 5.248]]}}, "structure_relaxed_by_dft": {"cubic_cell_side_angstrom": 12.362, "positions_angstrom": {"Al": [[11.255, 1.956, 10.337], [1.696, 7.62, 2.972], [11.479, 10.318, 12.334], [0.844, 4.933, 1.122], [8.926, 2.738, 1.915], [0.29, 0.072, 5.568]], "Ni": [[3.167, 6.074, 4.085], [9.083, 10.438, 11.546], [2.237, 3.256, 7.705], [6.411, 9.064, 2.91], [4.392, 10.026, 10.819], [7.584, 2.143, 3.853], [7.145, 8.777, 12.202], [3.872, 8.529, 3.267], [0.507, 3.11, 11.723], [5.059, 9.658, 5.219], [11.331, 11.912, 10.103], [2.481, 1.753, 5.726], [5.348, 1.881, 11.894], [10.059, 3.025, 12.155], [7.767, 1.9, 11.648], [2.999, 12.118, 9.852], [2.808, 8.013, 11.562], [6.131, 3.596, 5.167], [0.087, 8.027, 5.004], [6.603, 5.301, 9.776], [10.562, 5.8, 8.31], [8.295, 6.752, 6.273], [10.376, 3.913, 3.719], [11.399, 11.3, 7.534], [9.09, 0.307, 2.619], [8.247, 8.824, 7.725]], "Zr": [[7.641, 1.885, 6.742], [9.453, 7.298, 3.941], [9.79, 0.411, 0.194], [5.788, 7.702, 7.635], [0.47, 7.598, 0.11], [3.907, 4.512, 5.967], [0.1, 3.989, 8.726], [1.53, 10.113, 10.539], [3.929, 10.204, 8.278], [11.113, 5.172, 11.206], [8.659, 0.449, 9.728], [8.553, 6.871, 9.45], [2.329, 3.796, 3.459], [1.466, 10.106, 4.239], [5.656, 6.758, 4.326], [8.923, 11.237, 7.208], [10.72, 1.604, 7.552], [11.672, 11.879, 2.592], [10.577, 7.993, 6.79], [7.905, 4.529, 12.009], [8.737, 10.041, 2.131], [10.138, 5.508, 1.607], [6.757, 11.287, 0.204], [8.012, 4.734, 3.913], [2.98, 2.823, 0.991], [4.251, 1.633, 7.554], [4.862, 4.326, 11.736], [12.305, 7.241, 9.441], [3.181, 8.017, 5.833], [10.124, 1.488, 4.569], [5.536, 4.135, 2.439], [9.622, 7.922, 12.198], [6.17, 11.43, 7.085], [1.053, 0.587, 8.48], [5.367, 7.281, 10.727], [4.799, 1.609, 4.375], [3.29, 11.656, 5.757], [12.24, 5.609, 3.772], [2.839, 2.353, 10.313], [4.608, 8.948, 0.827], [11.883, 2.583, 1.925], [11.497, 8.664, 2.501], [2.051, 5.351, 10.99], [5.539, 0.127, 9.934], [0.71, 0.494, 12.118], [6.369, 1.262, 1.762], [0.39, 3.053, 5.622], [3.937, 5.023, 8.722], [10.271, 4.559, 6.223], [6.233, 2.902, 9.495], [7.149, 9.848, 9.753], [4.602, 11.103, 2.923], [2.809, 7.685, 8.906], [6.976, 4.897, 7.169], [9.117, 3.619, 9.269], [10.43, 10.494, 4.817], [3.534, 6.139, 1.45], [3.735, 12.128, 0.067], [7.315, 11.943, 4.362], [10.547, 9.625, 9.517], [2.064, 0.617, 3.091], [7.077, 6.868, 1.629], [1.799, 10.147, 1.359], [0.869, 9.634, 7.363], [1.058, 6.046, 6.628], [7.533, 9.11, 5.27]]}}, "run_times": ["tight r²SCAN relaxation in our DFT code, 6 runs (98 to 102 atoms): 45 to 213 s each on 16 vCPUs (AMD EPYC, Intel Xeon).", "r²SCAN relaxations in our DFT code at a strain of each sign, 36 runs (98 to 102 atoms): 78 to 356 s each on 16 vCPUs (AMD EPYC, Intel Xeon)."]}